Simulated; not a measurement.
{"formula": "HfPt5P", "space_group": "P4/mmm", "property": "relaxed structure and formation energy", "method": {"name": "r²SCAN", "program": "our DFT code", "known_error": "On alloys and other crystals with few anions or none in our tests, it missed measured formation enthalpies by 0.05 eV per atom and volumes by 1.5% on average. Its competing phases and elements may have used one too. Put on one zero, their energies agreed within 0.13 meV per atom in nine of ten, but about one magnetic run in fifty ended in another state."}, "notes": ["A learned potential took the relaxation's first steps, and DFT finished it. No distortion of lower symmetry was looked for, except any that an order of spins or orbitals brings, so the crystal may be unstable against one.", "The values with spin–orbit coupling rest on a further run, with no atom moved. All the others leave it out. In our tests on six compounds, our DFT code and VASP differed by 0.01 eV per atom on average in the coupling's effect on the formation energy.", "The hull is built from a list of measured and predicted phases of these elements, in the same method. Most of those were relaxed by a learned potential and then loosely by DFT, which in a few left the potential's cell as it was.", "In our tests the cohesive energies of 22 transition metals missed by 0.4 eV per atom on average, and a compound carries its elements' errors in proportion.", "The states at the Fermi level are averaged over about 0.1 eV.", "A label such as Pt1 counts that element's sites, in the structure's order.", "The formation energy is relative to hcp Hf, fcc Pt and black P (measured enthalpies usually start from red P or else from white P, which lies higher).", "Our list of phases has no other structure of this formula, so none was compared."], "values": {"formation_energy_eV_per_atom": -0.864, "energy_above_hull_meV_per_atom": 2, "cohesive_energy_eV_per_atom": 6.31, "band_gap_eV": 0.0, "states_at_fermi_level_per_eV_per_atom": 0.35, "unenhanced_sommerfeld_coefficient_mJ_per_K2_per_mol_of_atoms": 0.81, "density_g_per_cm3": 17.79, "volume_Å3_per_atom": 15.8, "magnetic_order": "none", "formation_energy_with_spin_orbit_eV_per_atom": -0.824, "band_gap_with_spin_orbit_eV": 0.0, "states_at_fermi_level_with_spin_orbit_per_eV_per_atom": 0.4, "dimensions_of_bonding": 3, "is_polar": false, "nearest_neighbours_Å": {"Pt–P": 2.46, "Hf–Pt": 2.82}, "neighbours": {"Hf": "12 Pt (4 at 2.82 and 8 at 2.84 Å) [cuboctahedron]", "Pt1": "4 Hf at 2.82 Å and 8 Pt at 2.84 Å [cuboctahedron]", "Pt2": "2 P at 2.46 Å (108° apart), 7 Pt (4 at 2.82, 2 at 2.84 and 1 at 2.89 Å) and 2 Hf at 2.84 Å", "P": "8 Pt at 2.46 Å [PPt₈ cube]"}, "shortest_distances_of_other_pairs_Å": {"Hf–Hf": 3.99}, "lowest_mixture_of_other_formulas": [{"formula": "HfPt3", "space_group": "P6_3/mmc", "share_of_atoms": 0.571, "formation_energy_eV_per_atom": -1.15, "structure_is_from": "the Materials Project"}, {"formula": "Pt5P2", "space_group": "C2/c", "share_of_atoms": 0.375, "formation_energy_eV_per_atom": -0.445, "structure_is_from": "the Materials Project"}, {"formula": "PtP2", "space_group": "Pa-3", "share_of_atoms": 0.054, "formation_energy_eV_per_atom": -0.794, "structure_is_from": "the Materials Project"}], "energy_above_that_mixture_meV_per_atom": 2}, "structure": {"cell": {"a": 3.992, "c": 6.939}, "sites": [["Hf", "1a", 0, 0, 0], ["Pt", "1c", 0.5, 0.5, 0], ["Pt", "4i", 0, 0.5, 0.2919], ["P", "1d", 0.5, 0.5, 0.5]], "relaxed_in": "r²SCAN", "before_relaxation": {"source": "a calculated one from the Alexandria database", "space_group": "P4/mmm", "cell": {"a": 4.021, "c": 6.983}, "sites": [["Hf", "1a", 0, 0, 0], ["Pt", "1c", 0.5, 0.5, 0], ["Pt", "4i", 0, 0.5, 0.2917], ["P", "1d", 0.5, 0.5, 0.5]]}}, "notes_on_the_results": {"notes": ["The relaxed crystal is itself among the listed phases, one from Alexandria.", "No lower state came from starting with parallel spins."]}, "run_times": {"relaxation_and_ground_state": ["The learned potential PET-MAD, first guess at the structure, which DFT may not use (7 atoms): 14 s on 4 vCPUs (Intel Xeon).", "Our DFT code, r²SCAN single point, 5 runs (7 atoms): from 8 s (294 k-points, light settings) to 15 s (810 k-points) on 4 vCPUs (AMD EPYC), summing to 59 s.", "Our DFT code, r²SCAN relaxation (7 atoms, 384 k-points, 6 steps): 22 s on 4 vCPUs (AMD EPYC).", "Our DFT code, r²SCAN single point with band energies (7 atoms, 384 k-points, bands at 205 k-points): 23 s on 4 vCPUs (AMD EPYC).", "Our DFT code, r²SCAN single point with density of states (7 atoms, 216 k-points, 1,728-point k-mesh for the density of states): 17 s on 4 vCPUs (AMD EPYC).", "Our DFT code, r²SCAN+SOC single point with density of states (7 atoms, 216 k-points, 1,728-point k-mesh for the density of states): 23 s on 16 vCPUs (AMD EPYC).", "Together these used 15 vCPU-minutes."]}}